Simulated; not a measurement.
{"formula": "MgCd4Se5", "space_group": "I-4", "property": "point defect", "of": {"defect": "Nd on Cd's site"}, "method": {"name": "HSE06 supercell at one k-point, with the atoms held where r²SCAN+rVV10 left them after a search in PBEsol, and corrected for its size, with the 4f electrons of Nd held in the core, as many as Nd³⁺ has", "program": "VASP 6.6.1, with our DFT code for the band gap and the permittivities, and pydefect 0.10.1 for the correction", "known_error": "This sort of defect wasn't checked systematically, but donors' levels deeper than 0.1 eV were 0.3 eV from measured ones on average, and anion vacancies' 0.5 eV; any level at which the 4f shell of Nd gains or loses an electron is missing, and so is any charge that needs one."}, "notes": ["Charges from +1 to −1 were calculated, in a supercell of 50 atoms whose images lie 9.6 Å apart. There, at one mean-value k-point, away from Γ, VASP relaxed eight defect structures with PBEsol, and then, with r²SCAN+rVV10, the best at each charge that the defect held. A relaxation stops, often at its first step in the second functional, once it is predicted to gain under 4 meV more in the first or 8 meV in the second, and that gain is counted. One that runs out of steps may have up to 50 meV left. The size correction (after Kumagai and Oba) uses a static permittivity of 9.0.", "Only the nearest neighbours are listed, so longer bonds may be left out.", "A shallow level's depth isn't the hybrid's own, since the model takes its mass and permittivity from the study in r²SCAN.", "The remaining notes are on the crystal's structure and ground state.", "The gap in r²SCAN+rVV10 is typically 20 to 30% too narrow, by our tests."], "caution": "Some of these results are doubtful; see the notes after them.", "values": {"host_band_gap_eV": 1.94, "stable_charges": [1, 0], "transition_levels": [{"charges": "+1/0", "above_valence_band_eV": 1.92, "below_conduction_band_eV": 0.02, "kind": "shallow donor"}]}, "structure": {"cell": {"a": 9.589, "c": 6.065}, "sites": [["Mg", "2a", 0, 0, 0], ["Cd", "8g", 0.1003, 0.2984, 0.5008], ["Se", "2c", 0, 0.5, 0.25], ["Se", "8g", 0.0973, 0.8044, 0.757]], "relaxed_in": "r²SCAN+rVV10", "starting_structure": "a calculated one, made by putting other elements into a structure from the Materials Project or the Crystallography Open Database and relaxing it with the learned potential PET-OMat"}, "ground_state": {"method": "r²SCAN+rVV10", "program": "our DFT code", "energy_above_hull_meV_per_atom": 6, "magnetic_order": "none"}, "notes_on_the_results": {"notes": ["VASP then ran HSE06 on two of the defect's structures and on the perfect cell, with the atoms held. Those are the states that were stable in r²SCAN or might become so, and the hybrid hasn't tested any other charge. The valence-band top is the perfect cell's highest level, moved by r²SCAN's step from its k-point to the true top, and the gap of 1.9 eV is HSE06's by our DFT code.", "As the Fermi level rises through the gap, the defect's charge goes from +1 to 0. (+1/0) is shallow: no deeper state of its electron was found, and a hydrogen-like model with a calculated band mass of 0.14 free-electron masses binds it by roughly 0.024 eV. No negative state was found to be stable in the gap.", "Counting from the valence-band top, the study from r²SCAN+rVV10's energies, in the same gap, has (+1/0) shallow, about 0.024 eV from the conduction-band bottom by a hydrogen-like model.", "At a charge of +1, it has 4 Se at 2.81 Å, where Cd had 4 Se at 2.64 Å.", "In HSE06 some of the charge is in a band at a charge of 0, so that state is left out.", "The 4f electrons of Nd are held in the core, so any band edge, level or trapping that they would bring is left out. At a charge of −1 the extra electrons spread widely from each of the search's usual starting structures that settled in PBEsol, whose conduction band lies too low. So two distorted starting structures were relaxed again at a k-point where that band lies 0.95 eV higher. The lowest structure that kept those electrons localised was relaxed in r²SCAN+rVV10 at the usual k-point, and kept them there too.", "These further numbers aren't settled. A state at a charge of 0 isn't counted, since some of the charge is in a band. If it is counted, then by HSE06's own states, at +1 and 0, (+1/0) lies 0.72 eV inside the conduction band. The energy of so spread an electron depends on the cell. At its one k-point, the perfect crystal's lowest empty level lies 0.97 eV above the conduction-band bottom, and the electron gains up to 0.09 eV by exchange with itself."]}, "run_times": {"this_property": ["Our DFT code, r²SCAN single point, 2 runs (10 atoms): 7 s (32 k-points) and 14 s (160 k-points) on 4 vCPUs (AMD EPYC).", "Our DFT code, r²SCAN single point with band energies, 2 runs (10 atoms, 32 k-points): 7 s (bands at 3 k-points) and 23 s (bands at 45 k-points) on 4 vCPUs (AMD EPYC).", "Our DFT code, HSE06 single point (10 atoms, 45 k-points): 44 s on 16 vCPUs (Intel Xeon).", "Our DFT code, r²SCAN single point with band energies (10 atoms, 81 k-points, bands at 4 k-points): 11 s on 4 vCPUs (AMD EPYC).", "Our DFT code, r²SCAN DFPT Γ-point phonons, permittivity and Born charges with their ground state (10 atoms, 48 k-points, 192-point k-mesh for the density and further k-points of its own for the field's response): 6.6 min on 4 vCPUs (Intel Xeon Platinum 8488C).", "pydefect, finite-size charge corrections, 9 runs: 2 to 3 s each on 4 vCPUs, summing to 19 s.", "Its runs, timed or not, include those on the perfect crystal, and the semilocal search for the defect's structures."]}}